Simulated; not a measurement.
{"formula": "SrAgZn", "space_group": "P-6m2", "property": "orbital make-up of the electronic states", "method": {"name": "r²SCAN, with Löwdin's projections of the states", "program": "our DFT code", "known_error": "In our tests on 61 crystals, our DFT code and VASP agreed within 0.05 eV on a centre and 1 point on a share nine times in ten, but another choice of orbitals often changes a share by 10 to 60% of itself, and typically moves a centre by 0.1 eV, or by 0.3 for an early metal's d and 0.7 for a metal's p."}, "notes": ["Our DFT code projects the states on free atoms' orbitals, made orthogonal by Löwdin's method, and our own script averages over energy, so counts and shares are approximate.", "A shell's centre is the mean energy of the middle 80% of its filled states, over all its element's atoms, and its marks are the means around their 10% and 90% points. Its count includes its share of the bonds, so a formally empty shell has one too.", "In our tests against measurement (in arXiv:1505.05245 and arXiv:2007.11150), r²SCAN put the d states of Zn and Cd 1.6 to 3.2 eV too high.", "Energies are from the Fermi level, and states are counted down to −12 eV, or −17 for Zn 3d. A shell may have gaps between its marks, so its centre is a mean and needn't be a level. Weight in a distant band can pull a mark far out, and the centre too.", "Densities of states are of both spins, and are converged to about 5%, except beside narrow peaks and in dips. Those at the Fermi level are averaged over about 0.1 eV, so beside a steep edge they take in its tail.", "The empty d shell of Sr is projected on for the shares, and not for the counts.", "The d shell of Sr is wide enough to take in part of the neighbours' states, so its weight at the Fermi level can be too high."], "caution": "Some of these results are doubtful; see the notes after them.", "structure": {"cell": {"a": 4.591, "c": 4.265}, "sites": [["Sr", "1a", 0, 0, 0], ["Ag", "1d", "1/3", "2/3", 0.5], ["Zn", "1f", "2/3", "1/3", 0.5]], "relaxed_in": "r²SCAN", "starting_structure": "a calculated one from the Alexandria database"}, "values": {"filled_shells": {"Ag 4d": {"electrons_per_atom": 9.9, "centre_eV": -5.11, "lower_mark_eV": -5.8, "upper_mark_eV": -4.7}, "Zn 3d": {"electrons_per_atom": 10.0, "centre_eV": -7.49, "lower_mark_eV": -7.6, "upper_mark_eV": -7.3}}, "states_at_the_fermi_level_per_eV_per_atom": 0.57, "mean_states_per_eV_per_atom_in_ranges_from_the_fermi_level": {"−1.5 to 0 eV": 0.37, "−0.3 to 0 eV": 0.51, "0 to 0.3 eV": 0.62, "0 to 1.5 eV": 0.65}, "shares_at_the_fermi_level_percent": {"Sr 4d": 43, "Ag 4d": 2, "the rest": 55}, "states_at_the_fermi_level_per_eV_per_atom_of_its_element": {"Sr 4d": 0.74, "Ag 4d": 0.034, "Zn 3d": 0.004}}, "ground_state": {"method": "r²SCAN", "program": "our DFT code", "energy_above_hull_meV_per_atom": 10, "magnetic_order": "none"}, "notes_on_the_results": {"notes": ["Within 1.5 eV of the Fermi level the density of states, per eV and atom and averaged over about 0.1 eV, is highest (0.70) at +0.65 eV. Within 1.5 eV of the Fermi level it is lowest (0.23) at −1.05 eV.", "The rest of the states lies in shells that aren't named, such as most elements' outer s, or in no orbital, as between the atoms. At the Fermi level it is so large that the named shells are a poor description. Most metals' empty p shells aren't projected on, so their neighbours' counts and shares take in part of that weight."]}, "run_times": {"this_property": ["Our DFT code, r²SCAN single point with density of states, 2 runs (3 atoms, 648 k-points, 4,624-point k-mesh for the density of states): 39 s each on 4 vCPUs (Intel Xeon).", "Of these, the runs added for the analysis of the shells (methods run: r²SCAN) used 2.6 vCPU-minutes.", "Of these, the runs added for the analysis of the Fermi level (methods run: r²SCAN) used 2.6 vCPU-minutes.", "A calculation may also rest on runs that weren't added for it."]}}